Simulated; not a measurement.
{"formula": "Ba2ScMoO6", "space_group": "I4/mmm", "property": "band gap", "method": {"name": "HSE06, without phonons or spin–orbit coupling", "program": "dft", "known_error": "In our one test on a magnet of a 4d or 5d metal HSE06's gap was about 2 eV wider than the measured one, and in 44 magnetic insulators of 3d metals it missed by 0.7 eV on average."}, "notes": ["Those differ slightly, which adds to the error of any difference between the runs, and can by itself fail a check.", "Whether the gap is direct is judged in the zone of the magnetic cell, which is twice as large as the crystal's primitive cell and folds its bands.", "An atomic sphere holds only a third to three quarters of a 4d or 5d ion's spin.", "The remaining notes are on the crystal's structure and ground state.", "The gap in r²SCAN+U may be too narrow, but a U on Mo or W can also open a gap in a crystal that is really a metal.", "r²SCAN+U can choose the wrong magnetic order, or give one to a crystal that really has none.", "A U can give moments to a compound with one d electron that really has none, as it does the metal SrVO₃, and VO₂, whose ions really pair."], "caution": "Some of these results are doubtful; see the notes after them.", "structure": {"cell": {"a": 5.835, "c": 8.094}, "sites": [["Ba", "4d", 0, 0.5, 0.25], ["Sc", "2a", 0, 0, 0], ["Mo", "2b", 0, 0, 0.5], ["O", "4e", 0, 0, 0.264], ["O", "8h", 0.2548, 0.2548, 0]], "relaxed_in": "r²SCAN+U (U = 2.7 eV on Mo)", "starting_structure": "a calculated one from the Alexandria database"}, "values": {"band_gap_eV": 1.12, "gap_type": "direct", "least_direct_gap_eV": 1.12, "sizes_of_the_largest_moments_within_atomic_spheres_μB": {"Mo": 0.49}}, "ground_state": {"method": "r²SCAN+U", "program": "dft", "energy_above_hull_meV_per_atom": 0, "band_gap_eV": 0.71, "magnetic_order": "antiferromagnetic"}, "notes_on_the_results": {"notes": ["HSE06 can hold up moments and open a false gap in a compound of a 4d or 5d metal that is really a metal, as many ruthenates and molybdates are."]}, "run_times": {"this_property": ["HSE06 single point with band energies (20 atoms, 32 k-points, bands at 3 k-points, spin-polarised): 60 s on 16 vCPUs (AMD EPYC).", "PBEsol+U single point, 2 runs (20 atoms, 8 k-points, spin-polarised): 9 to 12 s each on 4 vCPUs.", "PBEsol+U search for the lowest filling of the orbitals (20 atoms, 8 k-points, spin-polarised, light settings): 48 s on 4 vCPUs (AMD EPYC 7R43).", "HSE06 single point with band energies (20 atoms, 32 k-points, bands at 3 k-points, spin-polarised): 3.1 min on 16 vCPUs (AMD EPYC).", "Together these used 71 vCPU-minutes."]}}